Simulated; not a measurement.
{"formula": "C14H8N2O6U", "space_group": "P-1", "property": "one free layer's structure and bands, and the energy to peel it off the crystal", "method": {"name": "r²SCAN+rVV10, with HSE06 for the gap that is marked so", "program": "dft", "known_error": "In our tests its exfoliation energies lay within the wide scatter of measurements for three crystals and 35% under the one measurement for a fourth, the gaps of 11 monolayers were on average a fifth narrower than tunnelling spectra give on a substrate (which itself narrows them), and the ionisation energies of three dichalcogenides were within 0.15 eV of the usual values on a substrate, so that with the narrow gaps their affinities came out 0.4 to 0.6 eV too large, while wide-gap BN's ionisation energy was 1.5 eV too small. Those tests were all without HSE06."}, "notes": ["Here k is in the reciprocal vectors of the layer's cell.", "The layer's other figures leave out spin–orbit coupling.", "The shortest contact between the crystal's layers is H–O.", "The layer was relaxed with about 14 Å of vacuum between its images, keeping its symmetry, and wasn't tested for distortions or unstable vibrations. Its cell is converged to about 0.3% by its stress, with any steps made between relaxations in fixed cells.", "The space group and the ground state are the bulk crystal's, as are the sizes of the errors in the later notes, though their warnings about the method hold for the layer too.", "The remaining notes are on the crystal's structure and ground state.", "The gap in r²SCAN+rVV10 is typically 20 to 30% too narrow, by our tests.", "With spin–orbit coupling a gap in r²SCAN+rVV10 is usually too narrow, so it needn't be nearer the real one than the gap without."], "caution": "Some of these results are doubtful; see the notes after them.", "structure": {"free_layer": {"layer_group_in_its_standard_setting": "p-1", "cell": {"a": 4.905, "b": 15.657, "gamma": 92.17}, "columns": ["element", "x", "y", "height_Å"], "atoms": [["N", 0.1026, 0.5118, -0.34], ["N", 0.8973, 0.4882, 0.34], ["H", 0.5, 0.581, -1.608], ["H", 0.924, 0.219, -1.535], ["H", 0.6818, 0.7326, -1.422], ["H", 0.0986, 0.3703, -1.379], ["H", 0.9014, 0.6297, 1.379], ["H", 0.3182, 0.2674, 1.422], ["H", 0.076, 0.781, 1.535], ["H", 0.5, 0.4189, 1.608], ["U", 0.0, 0.0, 0.0], ["C", 0.4114, 0.6258, -0.923], ["C", 0.832, 0.2633, -0.855], ["C", 0.5113, 0.7094, -0.82], ["C", 0.9294, 0.347, -0.771], ["C", 0.5131, 0.1443, -0.141], ["C", 0.1905, 0.5974, -0.136], ["C", 0.6119, 0.2346, -0.06], ["C", 0.3881, 0.7654, 0.06], ["C", 0.8095, 0.4026, 0.136], ["C", 0.4869, 0.8557, 0.141], ["C", 0.0706, 0.653, 0.771], ["C", 0.4887, 0.2906, 0.82], ["C", 0.168, 0.7367, 0.855], ["C", 0.5886, 0.3742, 0.923], ["O", 0.114, 0.9897, -1.665], ["O", 0.6681, 0.0905, -0.668], ["O", 0.7205, 0.876, -0.311], ["O", 0.2795, 0.124, 0.311], ["O", 0.3319, 0.9095, 0.668], ["O", 0.886, 0.0103, 1.665]], "relaxed_in": "r²SCAN+rVV10"}, "bulk_crystal": {"cell": {"a": 5.005, "b": 5.54, "c": 12.933, "alpha": 96.21, "beta": 92.63, "gamma": 109.87}, "sites": [["N", "2i", 0.4147, 0.061, 0.4974], ["H", "2i", 0.1331, 0.3634, 0.5091], ["H", "2i", 0.1017, 0.658, 0.667], ["H", "2i", 0.3228, 0.9122, 0.3089], ["H", "2i", 0.3534, 0.623, 0.153], ["U", "1a", 0, 0, 0], ["C", "2i", 0.2265, 0.5328, 0.671], ["C", "2i", 0.2431, 0.3708, 0.5842], ["C", "2i", 0.3618, 0.7075, 0.8594], ["C", "2i", 0.3751, 0.5363, 0.7655], ["C", "2i", 0.408, 0.2128, 0.5911], ["C", "2i", 0.4469, 0.7867, 0.3135], ["C", "2i", 0.4635, 0.6247, 0.2271], ["O", "2i", 0.0208, 0.764, 0.0796], ["O", "2i", 0.1716, 0.8099, 0.8603], ["O", "2i", 0.4555, 0.2528, 0.0632]], "relaxed_in": "r²SCAN+rVV10", "starting_structure": "a measured one from the Crystallography Open Database"}}, "values": {"exfoliation_energy_meV_per_Å2": 13.8, "exfoliation_energy_meV_per_atom": 34, "layer_band_gap_eV": 1.71, "layer_gap_is_direct": true, "layer_valence_top_at": "k = (0.5, −0.5)", "layer_conduction_bottom_at": "k = (0.5, −0.5)", "layer_band_gap_hse06_eV": 3.03, "layer_band_gap_with_spin_orbit_eV": 1.56, "layer_ionisation_energy_eV": 6.19, "layer_electron_affinity_eV": 4.48, "layer_magnetic_order": "none", "layer_thickness_between_outermost_nuclei_Å": 3.33, "layer_strain_when_freed_percent": {"least": -2.0, "greatest": 1.0}, "layer_spacing_in_the_crystal_Å": 4.31, "shortest_contact_between_layers_Å": 2.28}, "ground_state": {"method": "r²SCAN+rVV10", "program": "dft", "energy_above_hull_meV_per_atom": 260, "magnetic_order": "none"}, "notes_on_the_results": {"notes": ["Where the edges lie is less sure than the gap, since other valleys may come close.", "In HSE06, by the DFT code, at the same positions and without spin–orbit coupling, the layer's gap is 3.03 eV, direct or nearly so. Spin–orbit coupling, which is left out, may narrow this gap, as it does those of UO₃'s forms by 0.4 to 1.0 eV (Wei et al., 2025). Without it, HSE06's gaps for four of those are 0.3 to 1.3 eV wider than the measured ones. A uranyl group also absorbs light from about 2.5 eV (Skrodzki et al., 2018, Sci. Rep. 8, 11629), by an excitation within the group, which a band gap leaves out. The crystal's gap in HSE06 is 2.67 eV.", "In the DFT code's r²SCAN+rVV10, the layer's gap is 1.56 eV with spin–orbit coupling and 1.71 eV without."]}, "run_times": {"this_property": ["r²SCAN+rVV10 single point, 15 runs (31 atoms): from 15 s (70 k-points) to 63 s (10 k-points, cell with vacuum) on 16 vCPUs (AMD EPYC), summing to 6.4 min.", "r²SCAN+rVV10 relaxation in a fixed cell, 8 runs (31 atoms): from 2.2 min (70 k-points, 10 steps) to 4.9 min (10 k-points, cell with vacuum, 11 steps) on 16 vCPUs (AMD EPYC), summing to 24 min.", "r²SCAN+rVV10 single point with band energies, 4 runs (31 atoms, cell with vacuum): from 52 s (8 k-points, bands at 30 k-points) to 62 s (10 k-points, bands at 29 k-points) on 16 vCPUs (AMD EPYC), summing to 3.9 min.", "HSE06 single point with band energies, 2 runs (31 atoms): 3.8 min (50 k-points, bands at 5 k-points) and 5.1 min (4 k-points, bands at 3 k-points, cell with vacuum) on 32 vCPUs (AMD EPYC).", "r²SCAN+rVV10+SOC single point with band energies, 2 runs (31 atoms, 6 k-points, cell with vacuum): 2.3 min (bands at 11 k-points) and 8.7 min (with a search for the band edges over many further k-points) on 16 vCPUs (AMD EPYC).", "Together these used 17 vCPU-hours."]}}